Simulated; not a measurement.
{"formula": "BaGa2Ge2O8", "space_group": "P2_1/c", "property": "point defect", "of": {"defect": "Sb on Ge's site", "site": ["Ge", "4e", 0.4386, 0.6961, 0.065]}, "method": {"name": "HSE06 supercell at one k-point, with the atoms held where r²SCAN left them after a search in PBEsol, and corrected for its size", "program": "VASP 6.6.1, with our DFT code for the band gap and the permittivities, and pydefect 0.10.1 for the correction", "known_error": "Twenty donors' levels were 0.13 eV from measured ones on average, but the eight deeper than 0.1 eV were 0.3 off and the worst 1.2."}, "notes": ["Only the nearest neighbours are listed, so longer bonds may be left out.", "The remaining notes are on the crystal's structure and ground state.", "The gap in r²SCAN is typically 20 to 30% too narrow, by our tests."], "caution": "Some of these results are doubtful; see the notes after them.", "structure": {"cell": {"a": 8.794, "b": 9.954, "c": 9.372, "beta": 90.32}, "sites": [["Ba", "4e", 0.2499, 0.0879, 0.1087], ["Ga", "4e", 0.0712, 0.6919, 0.0615], ["Ga", "4e", 0.4328, 0.0798, 0.7288], ["Ge", "4e", 0.0628, 0.0835, 0.7355], ["Ge", "4e", 0.4386, 0.6961, 0.065], ["O", "4e", 0.006, 0.0771, 0.3027], ["O", "4e", 0.0587, 0.6336, 0.6257], ["O", "4e", 0.0629, 0.1916, 0.5898], ["O", "4e", 0.2447, 0.0879, 0.8137], ["O", "4e", 0.2609, 0.6433, 0.0065], ["O", "4e", 0.4297, 0.1906, 0.5746], ["O", "4e", 0.4411, 0.6363, 0.624], ["O", "4e", 0.4928, 0.0896, 0.2992]], "relaxed_in": "r²SCAN", "starting_structure": "a measured one from the Crystallography Open Database"}, "values": {"host_band_gap_eV": 5.32, "stable_charges": [1, -1], "further_charges_may_be_stable": true, "transition_levels": [{"charges": "+1/-1", "above_valence_band_eV": 3.72, "below_conduction_band_eV": 1.6}]}, "ground_state": {"method": "r²SCAN", "program": "our DFT code", "energy_above_hull_meV_per_atom": 0, "magnetic_order": "none"}, "notes_on_the_results": {"notes": ["Charges from +1 to −1 were calculated, in a supercell of 104 atoms whose images lie 12.8 Å apart. There, at one mean-value k-point, away from Γ, VASP relaxed 13 defect structures with PBEsol, and then, with r²SCAN, the best at each charge that the defect held. A relaxation stops, often at its first step in the second functional, once it is predicted to gain under 4 meV more in the first or 8 meV in the second, and that gain is counted. One that runs out of steps may have up to 50 meV left. The size correction (after Kumagai and Oba) uses a static permittivity of 7.1 to 7.3 by axis. Of two sites it is on the one that is lowest at a charge of +1, by 0.09 eV in PBEsol. Its other charges were started only there, and on another site its levels may differ.", "VASP then ran HSE06 on three of the defect's structures and on the perfect cell, with the atoms held. Those are the states that were stable in r²SCAN or might become so, and the hybrid hasn't tested any other charge. The valence-band top is the perfect cell's highest level, moved by r²SCAN's step from its k-point to the true top, and the gap of 5.3 eV is HSE06's by our DFT code.", "As the Fermi level rises through the gap, the defect's charge goes from +1 to −1. (+1/−1) lies 3.72 eV above the valence-band top and 1.60 eV below the conduction-band bottom. It takes more than one electron at once, but there the charge 0 lies 0.04 eV higher, so near that a negative U isn't shown.", "Counting from the valence-band top, the study from r²SCAN's energies, in the same gap, has (+1/0) at 3.54 eV; (0/−1) at 3.58 eV.", "At a charge of +1, it has 4 O at 1.88 Å, where Ge had 4 O at 1.73 to 1.76 Å. At a charge of −1, it has 3 O at 1.98 Å, where Ge had 4 O at 1.73 to 1.76 Å (of which 1 O is now 2.49 Å away), and lies 0.4 Å off the site, and one O atom has moved 1.5 Å off its site.", "At a charge of −1, HSE06 leaves a force of 0.8 eV/Å, net of any in the perfect cell, on an atom, so that state might gain up to some tenths of an eV by relaxing.", "HSE06 often makes so wide a gap too narrow, by a few tenths of an eV or, in the widest, by over 2 eV, so levels may lie further from one edge or both than is given, and one just inside the true gap may be missed.", "The remaining notes are on the crystal's structure and ground state.", "An estimate puts this formula's other structure higher. It rests on a stored DFT result in our DFT code's r²SCAN+rVV10, shifted by a fit to the scale of our DFT code's r²SCAN. Only the shift depends on a structure that a learned potential relaxed."]}, "run_times": {"this_property": ["Our DFT code, r²SCAN single point (52 atoms, 16 k-points): 18 s on 16 vCPUs (AMD EPYC).", "Our DFT code, HSE06 single point with band energies (52 atoms, 8 k-points, bands at 1 k-point): 3.6 min on 32 vCPUs (AMD EPYC).", "Our DFT code, r²SCAN single point with band energies (52 atoms, 24 k-points, bands at 4 k-points): 23 s on 16 vCPUs (AMD EPYC).", "Our DFT code, r²SCAN DFPT Γ-point phonons, permittivity and Born charges with their ground state (52 atoms, 16 k-points, further k-points of its own for the field's response): 4.8 min on 16 vCPUs (AMD EPYC).", "pydefect, finite-size charge corrections, 14 runs: 2 to 3 s each on 4 vCPUs (AMD EPYC), summing to 35 s.", "Its runs, timed or not, include those on the perfect crystal, and the semilocal search for the defect's structures."]}}